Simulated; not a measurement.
{"formula": "LaAuBi2", "space_group": "P4/nmm", "property": "phonon-limited electrical resistivity", "method": {"name": "An attempt at harmonic phonons and their coupling to the electrons by linear response in PBEsol, with spin–orbit coupling", "program": "dft", "known_error": "In our tests on 16 heavy metals it gave 0.6 to 1.3 times the measured resistivities, and typically 0.85 times."}, "notes": ["The second relaxation and the linear response have no dispersion forces.", "The second relaxation has no spin–orbit coupling.", "It's in PBEsol since we don't run r²SCAN's linear response with spin–orbit coupling."], "caution": "The crystal's structure or ground state is in some doubt; see the notes after the results.", "structure": {"origin_choice": 2, "cell": {"a": 4.67, "c": 10.137}, "sites": [["La", "2c", 0.25, 0.25, 0.2373], ["Au", "2a", 0.75, 0.25, 0], ["Bi", "2b", 0.75, 0.25, 0.5], ["Bi", "2c", 0.25, 0.25, 0.8199]], "relaxed_in": "r²SCAN+rVV10", "starting_structure": "a calculated one from the Materials Project"}, "values": {"resistivity_300K_microohm_cm": null}, "ground_state": {"method": "r²SCAN+rVV10", "program": "dft", "energy_above_hull_meV_per_atom": 54, "magnetic_order": "none"}, "notes_on_the_results": {"notes": ["No value is given. In PBEsol it has an imaginary harmonic phonon, of 1.6i meV at q = (0.5, 0.5, 0) in the reciprocal axes of the cell that is given, which is small enough to be an error of the meshes or the functional. Over the two modes of that frequency, Au has 54% of the atoms' mean square displacement and Bi 41%. That displacement is 56% in the plane of a and b and 44% along c. Of the mean square motion between Au and its nearest neighbours (Bi), nearly all is across the bonds. The interpolated phonons have a larger imaginary one, of 2.0i meV, which may be a real instability or the interpolation's fault. There were 3 runs, in which the phonons' mesh, the k-points and the Fermi surface's mesh stood for supercells of the following widths. At 13, 40 and 106 Å, a calculated phonon was imaginary, at 1.6i meV. At 17, 33 and 99 Å, the same happened. At 17, 50 and 99 Å, the same happened. No larger mesh was tried, by our limits on a calculation's memory and time. For the linear response, the crystal was first relaxed again in PBEsol, where its volume is 2.5% smaller and its cell's proportions change by 2%.", "The remaining notes are on the crystal's structure and ground state.", "Learned potentials relaxed some other structures of this formula and put them higher, and DFT didn't calculate them, so one may still be lower."]}, "run_times": {"this_property": ["PBEsol single point, 2 runs (8 atoms): 6 s (75 k-points) and 14 s (432 k-points) on 4 vCPUs (AMD EPYC).", "PBEsol relaxation (8 atoms, 192 k-points, 5 steps): 15 s on 4 vCPUs (AMD EPYC).", "PBEsol+SOC DFPT electron–phonon coupling with its ground state, Boltzmann resistivity and Eliashberg equations, completed despite an imaginary phonon, 3 runs (8 atoms): from 55 min (128 k-points, 16-point q-mesh, 3,456-point fine k- and q-mesh) to 2.1 h (216 k-points, 8-point q-mesh, 4,096-point fine k- and q-mesh) on 60 vCPUs (Intel Xeon), summing to 4.2 h.", "Together these used 250 vCPU-hours."]}}